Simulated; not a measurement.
{"formula": "CaGe", "space_group": "Cmcm", "property": "relaxed structure and formation energy", "method": {"name": "r²SCAN", "program": "dft", "known_error": "On alloys and other crystals with few anions or none in our tests, it missed measured formation enthalpies by 0.05 eV per atom and volumes by 1.5% on average. Its competing phases and elements may have used any of our builds. Put on one zero, their energies agreed within 0.13 meV per atom in nine of ten, but about one magnetic run in fifty ended in another state."}, "notes": ["A learned potential took the relaxation's first steps, and DFT finished it. No distortion of lower symmetry was looked for, except any that an order of spins or orbitals brings, so the crystal may be unstable against one.", "The hull is built from a list of measured and predicted phases of these elements, in the same method. Most of those were relaxed by a learned potential and then loosely by DFT, which in a few left the potential's cell as it was.", "The states at the Fermi level are averaged over about 0.1 eV.", "A label such as Ca1 counts that element's sites, in the structure's order.", "A crystal with this formula and space group has been made, but this one began from another, predicted structure, and needn't have the same arrangement of atoms.", "The formation energy is relative to fcc Ca and diamond Ge."], "structure": {"cell": {"a": 4.55, "b": 13.316, "c": 6.513}, "sites": [["Ca", "4c", 0, 0.0438, 0.25], ["Ca", "4c", 0, 0.7756, 0.25], ["Ge", "8f", 0, 0.4037, 0.0548]], "relaxed_in": "r²SCAN", "before_relaxation": {"source": "a calculated one from the Alexandria database", "space_group": "Cmcm", "cell": {"a": 4.567, "b": 13.433, "c": 6.541}, "sites": [["Ca", "4c", 0, 0.0448, 0.25], ["Ca", "4c", 0, 0.7755, 0.25], ["Ge", "8f", 0, 0.4035, 0.0535]]}}, "values": {"formation_energy_eV_per_atom": -0.739, "energy_above_hull_meV_per_atom": 17, "cohesive_energy_eV_per_atom": 3.72, "band_gap_eV": 0.0, "states_at_fermi_level_per_eV_per_atom": 0.39, "unenhanced_sommerfeld_coefficient_mJ_per_K2_per_mol_of_atoms": 0.92, "density_g_per_cm3": 3.79, "volume_Å3_per_atom": 24.66, "magnetic_order": "none", "dimensions_of_bonding": 3, "is_polar": false, "nearest_neighbours_Å": {"Ge–Ge": 2.54, "Ca–Ge": 3.1}, "neighbours": {"Ca1": "8 Ge (4 at 3.10 and 4 at 3.21 Å) and 5 Ca (2 at 3.46, 1 at 3.57 and 2 at 3.83 Å)", "Ca2": "6 Ge (2 at 3.11 and 4 at 3.12 Å) and 3 Ca (1 at 3.57 and 2 at 3.83 Å)", "Ge": "2 Ge at 2.54 and 2.66 Å (106° apart) and 7 Ca at 3.10 to 3.21 Å"}, "lowest_mixture_of_other_formulas": [{"formula": "Ca7Ge6", "space_group": "Pnma", "share_of_atoms": 0.65, "formation_energy_eV_per_atom": -0.734, "structure_is_from": "the Materials Project"}, {"formula": "Ca3Ge4", "space_group": "P6_3/m", "share_of_atoms": 0.35, "formation_energy_eV_per_atom": -0.66, "structure_is_from": "the Materials Project"}], "energy_above_that_mixture_meV_per_atom": -31}, "notes_on_the_results": {"notes": ["The crystal lies 17 meV per atom above another structure of this formula, one from the Materials Project in space group Cmcm too but with its atoms arranged differently. That structure has a formation energy of −0.757 eV per atom and 24.6 Å³ per atom, and is listed with 4 atoms in its primitive cell. On its own mesh of k-points, that structure's gap is zero in r²SCAN.", "No moments survive from a start with parallel spins."]}, "run_times": {"relaxation_and_ground_state": ["The learned potential PET-MAD, first guess at the structure, which DFT may not use (8 atoms): 8 s on 4 vCPUs (Intel Xeon).", "r²SCAN single point, 4 runs (8 atoms): from 9 s (160 k-points, light settings) to 18 s (480 k-points) on 4 vCPUs (AMD EPYC), summing to 55 s.", "r²SCAN relaxation, 2 runs (8 atoms): 8 s (192 k-points, 5 steps) and 12 s (480 k-points, 3 steps) on 16 vCPUs (AMD EPYC).", "r²SCAN single point with band energies (8 atoms, 216 k-points, bands at 214 k-points): 10 s on 16 vCPUs (AMD EPYC).", "Together these used 12 vCPU-minutes."]}}